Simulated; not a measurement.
{"formula": "Ti4GeN2", "space_group": "Cmcm", "property": "vacancy", "of": {"defect": "Ge vacancy", "charge": 0}, "method": {"name": "r²SCAN supercell, relaxed in a fixed cell", "program": "dft", "known_error": "In 25 pure metals the vacancy's energy was 0.3 eV from the measured one on average and up to 1.1 eV off; no alloy or metallic compound was checked, and of magnetic compounds only two oxides, whose O vacancies were 0.3 and 0.9 eV too high."}, "notes": ["It is in a supercell of 70 atoms that repeats every 9.5 Å.", "In the compound the chemical potential of Ge is at most its element's, and wherever it is lower, the vacancy costs less by as much."], "structure": {"cell": {"a": 3.183, "b": 10.197, "c": 10.617}, "sites": [["Ti", "4a", 0, 0, 0], ["Ti", "4c", 0, 0.4168, 0.25], ["Ti", "8f", 0, 0.2594, 0.6042], ["Ge", "4c", 0, 0.109, 0.25], ["N", "8f", 0, 0.3658, 0.0612]], "relaxed_in": "r²SCAN", "starting_structure": "a calculated one from the Alexandria database"}, "values": {"formation_energy_with_its_atom_put_in_its_element_eV": 2.18, "the_same_with_no_atom_moved_eV": 2.57, "element_as": "Ge (space group Fd-3m)", "change_of_net_moment_muB": 0.0}, "ground_state": {"method": "r²SCAN", "program": "dft", "energy_above_hull_meV_per_atom": 46, "magnetic_order": "none"}, "notes_on_the_results": {"notes": ["Relaxing moves the nearest atoms: 8 Ti by between 0.15 Å inwards and 0.10 Å outwards.", "A learned potential (PET-OMat) gave DFT its first guess, and found no other low minimum by pushing the atoms around this vacancy."]}, "run_times": {"this_property": ["The learned potential PET-OMat, relaxations of a supercell with a vacancy (69 atoms, 1 defect position): 31 s on 16 vCPUs (AMD EPYC).", "r²SCAN relaxation in a fixed cell, 2 runs (3×3×3 k-mesh, 4 steps): 68 s (70 atoms) and 89 s (69 atoms) on 16 vCPUs (Intel Xeon).", "r²SCAN single point, 4 runs (69 atoms): from 35 s (3×3×3 k-mesh) to 3.9 min (180 k-points) on 16 vCPUs (Intel Xeon), summing to 9.4 min.", "r²SCAN single point (14 atoms, 900 k-points): 11 s on 16 vCPUs (AMD EPYC).", "r²SCAN single point (14 atoms, 135 k-points): 9 s on 4 vCPUs (Intel Xeon 6975P-C).", "Together these used 3.4 vCPU-hours.", "Its runs, timed or not, include those on the perfect crystal, but not any shared ones behind its element's energy."]}}